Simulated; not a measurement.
{"formula": "Sc2O3", "space_group": "C2/m", "property": "point defect", "of": {"defect": "C on O's site", "site": ["O", "2a", 0, 0, 0]}, "method": {"name": "r²SCAN supercell at one k-point, searched from several starting structures in PBEsol, relaxed in VASP, given its energies by single points in our DFT code, corrected for its size, and set against HSE06's band edges", "program": "VASP 6.6.1 for the supercells' structures, with our DFT code for their energies, our DFT code for the band edges and the permittivity, and pydefect 0.10.1 for the correction", "known_error": "Twenty-four acceptors' levels were 0.26 eV from measured ones on average, and mostly too deep; formation energies were 0.5 eV off for Schottky and Frenkel pairs, nearly all in halides, and a like calculation of neutral oxygen vacancies was 0.8 eV off. All those tests but the oxygen vacancies' had VASP's energies for the supercells, and not our DFT code's. The cells weren't relaxed again in our DFT code, which would usually change the energies only slightly. A capture's relaxation and emission peak are more sensitive to that."}, "notes": ["The remaining notes are on the crystal's structure and ground state.", "The gap in r²SCAN is typically 20 to 30% too narrow, by our tests."], "caution": "The crystal's structure or ground state is in some doubt; see the notes after the results.", "values": {"host_band_gap_eV": 5.23, "stable_charges": null, "transition_levels": [{"charges": "+4/+3", "above_valence_band_eV": 1.97, "below_conduction_band_eV": 3.26}, {"charges": "+3/+2", "above_valence_band_eV": 2.03, "below_conduction_band_eV": 3.2}, {"charges": "+2/+1", "above_valence_band_eV": 2.54, "below_conduction_band_eV": 2.69}, {"charges": "+1/-1", "above_valence_band_eV": null, "below_conduction_band_eV": null}, {"charges": "-1/-2", "above_valence_band_eV": 2.92, "below_conduction_band_eV": 2.31}], "formation_energy_with_fermi_level_at_valence_band_top_eV": {"+4": -5.51, "+3": -3.54, "+2": null, "+1": null, "0": 3.68, "-1": 6.24, "-2": 9.15}, "formation_energy_with_fermi_level_in_mid_gap_eV": 3.62, "growth_for_these_energies": {"favours_the_defect": "most", "chemical_potentials_from_elements_at_0_K_eV": {"C": 0.0, "O": -5.18}, "in_equilibrium_with": ["elemental C", "solid Sc₂CO from our own calculations"]}, "unpaired_electrons": {"+4": 0, "+3": 1, "+2": null, "+1": null, "-1": 1, "-2": 0}}, "structure": {"cell": {"a": 13.244, "b": 3.192, "c": 7.995, "beta": 100.61}, "sites": [["Sc", "4i", 0.1358, 0, 0.4867], ["Sc", "4i", 0.1917, 0, 0.1365], ["Sc", "4i", 0.4689, 0, 0.184], ["O", "2a", 0, 0, 0], ["O", "4i", 0.033, 0, 0.6586], ["O", "4i", 0.2907, 0, 0.3785], ["O", "4i", 0.3263, 0, 0.0349], ["O", "4i", 0.3741, 0, 0.7206]], "relaxed_in": "r²SCAN", "starting_structure": "a calculated one from the Open Quantum Materials Database"}, "ground_state": {"method": "r²SCAN", "program": "our DFT code", "energy_above_hull_meV_per_atom": 66, "magnetic_order": "none"}, "notes_on_the_results": {"notes": ["Charges from +4 to −2 were calculated, in a supercell of 75 atoms whose images lie 9.5 Å apart. There, at one mean-value k-point, away from Γ, VASP relaxed 30 defect structures with PBEsol, and then, with r²SCAN, the best at each charge that the defect held. A relaxation stops, often at its first step in the second functional, once it is predicted to gain under 4 meV more in the first or 8 meV in the second, and that gain is counted. One that runs out of steps may have up to 50 meV left. The size correction (after Kumagai and Oba) uses a static permittivity of 22 to 26 by axis. Of three sites it is on the one that is lowest at a charge of −2, by 0.79 and 1.27 eV in PBEsol. Its other charges were started only there, and on another site its levels may differ. Of the five sites that O has, only three were calculated.", "Aligned by the mean electrostatic potential, HSE06's valence-band top lies 0.66 eV below r²SCAN's, and its conduction-band bottom 0.50 eV above r²SCAN's, whose gap is 4.06 eV with the supercell's settings. Unless it is said below, a deep level stays put while those edges move, so its depth changes by that edge's shift.", "The formation energies and levels are from single points in our DFT code with r²SCAN, at the same k-point, on the structures that VASP relaxed: the perfect cell's and the defect's at charges of +4, +3, +2, +1, 0, −1 and −2, and also as the trapped hole distorts it. The elements' energies are our DFT code's too, as the chemical potentials are. The structures, the spins, the orbitals that decide which states count and the relaxation that follows a capture are VASP's. So are r²SCAN's own gap and band edges above, and the energy by which the perfect crystal traps a carrier, which therefore compares only roughly with the energies here.", "A charge between +1 and −1 may be stable too.", "At a charge of −2, it has 6 Sc at 2.22 to 2.38 Å, where O had 6 Sc at 2.26 to 2.57 Å. At a charge of −1, with one unpaired electron and 55% of the atoms' spin on one C, it has 6 Sc at 2.27 to 2.46 Å, where O had 6 Sc at 2.26 to 2.57 Å. At a charge of +1, with one unpaired electron and 47% of the atoms' spin on one C, it has 1 O at 1.38 Å and 6 Sc at 2.40 to 2.62 Å, where O had 6 Sc at 2.26 to 2.57 Å, and lies 0.3 Å off the site, and one O atom has moved 1.2 Å towards the defect's site. At a charge of +2, with two unpaired electrons and 47% of the atoms' spin on one C, it has 1 O at 1.30 Å and 4 Sc at 2.42 to 2.62 Å, where O had 6 Sc at 2.26 to 2.57 Å (of which 2 Sc are now 2.56 Å away), and one O atom has moved 1.4 Å towards the defect's site. At a charge of +3, with one unpaired electron and 49% of the atoms' spin on one C, it has 1 O at 1.22 Å and 4 Sc at 2.39 to 2.73 Å, where O had 6 Sc at 2.26 to 2.57 Å (of which 2 Sc are now 2.70 Å away), and one O atom has moved 1.6 Å towards the defect's site.", "O₂ is taken as no richer than at 1000 K and 1 bar, and all else is at 0 K. With the Fermi level near enough to the valence-band top, or less than 0.65 eV below the conduction-band bottom, its energy is below zero, so it would form until it had pushed the Fermi level back.", "The charge +3 is stable by only 0.03 eV, which is within this method's error, so it may not be stable at all. Its structure at a charge of +4 isn't described here, and may differ by bonds that are broken or made. No charge more positive than +4 was calculated, though it may reach one, so a level may be missing, and the formation energy too high. Each charge's spin was chosen at a k-point that splits degenerate levels, and in PBEsol unless another came close there, so a higher one may be the true one. Only the nearest neighbours are listed, so longer bonds may be left out. HSE06 often makes so wide a gap too narrow, by a few tenths of an eV or, in the widest, by over 2 eV, so levels may lie further from one edge or both than is given, and one just inside the true gap may be missed. The edges' error also passes into the formation energies of charged states, and of those with a shallow or localised carrier.", "With two or more holes, this defect may have a lower structure than the search found, since the atoms around it can then bond or move in more ways than were tried. So the values that this is likeliest to change aren't given, and the others are for the structures that were found.", "The remaining notes are on the crystal's structure and ground state.", "The crystal lies 66 meV per atom above another structure of this formula, a measured one (COD 4501808) in space group Ia-3."]}, "run_times": {"this_property": ["Our DFT code, r²SCAN single point, 10 runs: from 5 s (15 atoms, 60 k-points) to 2.0 min (75 atoms, 1 k-point, spin-polarised, charged cell) on 4 vCPUs (Intel Xeon), summing to 11 min.", "Our DFT code, HSE06 single point with band energies (15 atoms, 36 k-points, bands at 4 k-points): 59 s on 16 vCPUs (AMD EPYC).", "Our DFT code, r²SCAN single point with band energies (15 atoms, 144 k-points, bands at 4 k-points): 13 s on 4 vCPUs (Intel Xeon 6975P-C).", "Our DFT code, r²SCAN DFPT Γ-point phonons, permittivity and Born charges with their ground state (15 atoms, 60 k-points, further k-points of its own for the field's response): 23 s on 16 vCPUs (AMD EPYC).", "pydefect, finite-size charge corrections, 44 runs: 2 to 4 s each on 4 vCPUs, summing to 1.7 min.", "Our DFT code, r²SCAN single point with band energies (15 atoms, 144 k-points, bands at 15 k-points): 15 s on 4 vCPUs (Intel Xeon).", "Its runs, timed or not, include those on the perfect crystal, and any on an element, but not those behind its hull of competing phases."]}}